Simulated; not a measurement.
{"material": "amorphous Ti₆₂Ba₁₉Si₁₂Bi₇ oxide", "nominal_atomic_percent": {"Ba": 6.85, "Bi": 2.52, "O": 63.96, "Si": 4.32, "Ti": 22.34}, "how_its_cells_were_made": "The learned potential PET-MAD-S 1.6 cooled 6 melts of about 99 atoms (starting temperature 3100 to 3600 K) at 69 to 79 K/ps, with its pressure corrected to DFT's, to 45% of their starting temperature, and then to 300 K in a few ps. VASP, in r²SCAN+rVV10 without spin, then relaxed each glass's atoms and volume at 0 K. Springs kept the hot anions from pairing. So fast a quench leaves more disorder than a real glass has, and the composition may really crystallise or unmix.", "cell": "Number 1 of 6. One cell's values scatter about the glass's.", "atoms_in_the_cell": {"Ba": 7, "Bi": 2, "O": 62, "Si": 4, "Ti": 22}, "structure": {"method": "A learned potential's quench, last relaxed in r²SCAN+rVV10 by our DFT code.", "cubic_cell_side_angstrom": 10.992, "positions_angstrom": {"Ba": [[2.93, 1.04, 6.39], [3.59, 5.23, 6.45], [9.71, 3.1, 1.09], [10.43, 7.42, 7.19], [7.38, 9.76, 5.31], [8.62, 9.98, 9.52], [7.77, 2.91, 8.25]], "Bi": [[4.77, 6.23, 2.68], [0.68, 6.91, 2.98]], "O": [[6.34, 6.98, 9.48], [9.1, 1.0, 5.96], [2.88, 4.27, 8.85], [9.09, 6.5, 9.46], [9.71, 1.56, 9.64], [1.05, 5.24, 7.15], [2.84, 2.17, 3.27], [4.93, 7.97, 1.0], [10.65, 9.81, 1.38], [6.84, 5.87, 1.44], [1.47, 3.2, 5.5], [0.8, 8.79, 3.99], [0.72, 7.44, 0.96], [4.05, 10.47, 4.19], [9.4, 5.83, 0.9], [0.6, 10.77, 9.94], [7.41, 4.45, 10.37], [5.66, 9.7, 10.25], [0.31, 0.76, 7.52], [3.85, 9.09, 8.58], [9.6, 7.58, 2.78], [3.31, 0.98, 0.78], [5.01, 7.54, 6.75], [7.13, 2.49, 1.19], [4.84, 5.23, 10.7], [3.17, 7.62, 3.57], [0.12, 1.34, 2.56], [2.99, 6.96, 9.83], [2.66, 9.32, 0.12], [2.15, 10.46, 2.72], [0.59, 5.1, 10.13], [9.99, 9.7, 6.5], [7.8, 3.18, 5.62], [10.18, 2.89, 4.59], [7.91, 8.24, 0.44], [9.64, 5.37, 5.73], [10.48, 3.4, 7.74], [8.62, 4.67, 3.32], [7.05, 5.43, 6.94], [6.01, 4.68, 4.37], [4.49, 2.91, 5.77], [10.92, 8.23, 9.76], [3.84, 0.94, 8.86], [7.53, 6.74, 4.33], [2.8, 8.96, 6.11], [6.8, 0.53, 8.48], [5.41, 10.75, 1.79], [7.11, 8.85, 2.78], [3.44, 4.7, 3.87], [0.95, 3.93, 2.72], [9.45, 10.17, 3.58], [0.59, 0.42, 4.97], [1.36, 2.24, 9.37], [5.37, 1.65, 3.28], [7.79, 8.28, 7.4], [5.09, 2.63, 10.39], [4.82, 3.92, 1.99], [2.6, 3.5, 0.38], [5.11, 10.22, 6.83], [2.87, 5.74, 1.49], [7.89, 10.74, 1.2], [8.08, 1.45, 3.56]], "Si": [[8.75, 2.15, 4.84], [10.52, 0.16, 6.21], [4.15, 8.9, 7.0], [0.17, 1.12, 9.13]], "Ti": [[7.63, 6.31, 10.64], [3.97, 8.4, 10.38], [0.25, 10.6, 3.06], [3.13, 5.29, 10.54], [3.84, 0.52, 2.63], [0.84, 9.27, 10.99], [2.75, 3.99, 2.17], [2.68, 9.18, 4.18], [4.84, 3.3, 4.1], [8.24, 6.23, 2.65], [0.97, 2.47, 3.84], [7.71, 5.1, 5.15], [3.32, 1.99, 10.37], [6.87, 1.06, 2.18], [5.25, 10.77, 8.73], [5.94, 3.83, 0.42], [6.62, 7.03, 7.69], [10.86, 4.09, 6.13], [1.07, 4.1, 8.69], [6.3, 9.2, 1.07], [8.84, 9.26, 2.16], [10.54, 6.55, 10.67]]}}, "density": {"method": "The volume that VASP's r²SCAN+rVV10 gave after the learned potential's quench.", "known_error": "It was 4% from the measured density (root mean square) in 45 oxide glasses and dense films.", "g_per_cm3": 4.42}, "thermal_conductivity": {"method": "Calculated by the harmonic theory of Allen and Feldman, in r²SCAN+rVV10 without spin, by our plane-wave PAW DFT code. That relaxed the cell's atoms again at its volume, to 0.003 eV/Å, and found its force constants by perturbation theory, at 500 eV and Γ. They were interpolated to 4×4×4 wavevectors, with the long-ranged forces of the Born charges. A mode's diffusivity sums its couplings to the others by the heat flux, and we gave that sum's delta function a Gaussian's standard deviation of 1.2 meV, which is four spacings of the lower half of the modes. The modes have Bose–Einstein statistics, and the structure is frozen at every temperature. Anharmonicity, the long free paths of sound waves, any electrons' heat and a film's interfaces are left out.", "known_error": "It usually reads low, and it failed its check on films. For about 55 bulk oxide glasses at room temperature, it gave a median 0.8 of the measured value, and 0.65 to 1.1 for eight in ten. About a quarter of those were measured as diffusivities, which we multiplied by our own heat capacities. For 19 oxide and nitride films the median was 0.8 too, but that range was 0.5 to 1.6, and it predicted the changes between one laboratory's films no better than assuming none. In–Zn and In–Ga–Zn oxides read 0.45 to 0.75, and no oxide of Hf or Zr could be checked. Other temperatures are nearly unchecked, and the cold values can be much lower still, as Si₃N₄'s was at 100 K.", "at_300_k_w_per_m_k": 0.777, "along_x_y_and_z_at_300_k_w_per_m_k": [0.776, 0.821, 0.735], "by_temperature_w_per_m_k": {"100 K": 0.385, "150 K": 0.534, "200 K": 0.642, "250 K": 0.721, "300 K": 0.777, "400 K": 0.85, "500 K": 0.891, "600 K": 0.916}}, "dielectric_response": {"method": "Perturbation theory in r²SCAN+rVV10 by our DFT code, on a shifted 2×2×2 mesh, with the ions' part from the harmonic modes at Γ. One soft mode can dominate that part in a cell.", "known_error": "These weren't themselves checked against measurements. In 356 oxide cells both constants were a median 2% above those of a method in VASP, whose static constant erred by about 25% against measured oxides. That one was 1.6 to 1.8 times too high for five of nine films with much La or Zr, and only 0.4 to 0.6 of the four highest measured constants, those of Nb₂O₅, SrTa₂O₆, LaLuO₃ and a bismuth borate.", "electronic_dielectric_constant": 4.29, "static_dielectric_constant": 21.2, "mean_born_charges_e": {"Ba": 2.89, "Bi": 4.19, "O": -2.39, "Si": 3.74, "Ti": 4.74}}, "run_times": ["r²SCAN+rVV10 relaxation, perturbation theory with a field and Allen–Feldman sums in our DFT code (97 atoms): 489 s on 16 vCPUs (AMD EPYC)."]}